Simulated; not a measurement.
{"formula": "Cd3ZnTe4", "space_group": "I-42m", "property": "point defect", "of": {"defect": "interstitial Cd"}, "method": {"name": "HSE06 supercell at one k-point, with the atoms held where r²SCAN+rVV10 left them after a search in PBEsol, and corrected for its size", "program": "VASP 6.6.1, with our DFT code for the band gap and the permittivities, and pydefect 0.10.1 for the correction", "known_error": "This sort of defect wasn't checked systematically, but donors' levels deeper than 0.1 eV were 0.3 eV from measured ones on average, and anion vacancies' 0.5 eV."}, "notes": ["Charges from +2 to 0 were calculated, in a supercell of 48 atoms whose images lie 12.0 Å apart. There, at one mean-value k-point, away from Γ, VASP relaxed seven defect structures with PBEsol, and then, with r²SCAN+rVV10, the best at each charge that the defect held. A relaxation stops, often at its first step in the second functional, once it is predicted to gain under 4 meV more in the first or 8 meV in the second, and that gain is counted. One that runs out of steps may have up to 50 meV left. The size correction (after Kumagai and Oba) uses a static permittivity of 10.4 to 10.5 by axis.", "Each charge's spin was chosen in PBEsol, at a k-point that splits degenerate levels, so a higher one may be the true one. Only its likeliest places were calculated, so a lower one may have been missed. Only the nearest neighbours are listed, so longer bonds may be left out.", "The remaining notes are on the crystal's structure and ground state.", "The gap in r²SCAN+rVV10 is typically 20 to 30% too narrow, by our tests.", "With spin–orbit coupling a gap in r²SCAN+rVV10 is usually too narrow, so it needn't be nearer the real one than the gap without."], "caution": "Some of these results are doubtful; see the notes after them.", "values": {"host_band_gap_eV": 1.71, "stable_charges": [2, 1, 0], "further_charges_may_be_stable": true, "transition_levels": [{"charges": "+2/+1", "above_valence_band_eV": 1.32, "below_conduction_band_eV": 0.39}, {"charges": "+1/0", "above_valence_band_eV": 1.5, "below_conduction_band_eV": 0.21}]}, "structure": {"cell": {"a": 6.409, "c": 12.79}, "sites": [["Cd", "2a", 0, 0, 0], ["Cd", "4d", 0, 0.5, 0.25], ["Zn", "2b", 0, 0, 0.5], ["Te", "8i", 0.2377, 0.2377, 0.3803]], "relaxed_in": "r²SCAN+rVV10", "starting_structure": "a calculated one from the Alexandria database"}, "ground_state": {"method": "r²SCAN+rVV10", "program": "our DFT code", "energy_above_hull_meV_per_atom": 4, "magnetic_order": "none"}, "notes_on_the_results": {"notes": ["VASP then ran HSE06 on three of the defect's structures and on the perfect cell, with the atoms held. Those are the states that were stable in r²SCAN or might become so, and the hybrid hasn't tested any other charge. The valence-band top is the perfect cell's highest level, moved by r²SCAN's step from its k-point to the true top, and the gap of 1.7 eV is HSE06's by our DFT code. These values leave out spin–orbit coupling, which narrows the ground state's gap by 0.27 eV.", "As the Fermi level rises through the gap, the defect's charge goes from +2 to +1, then 0. (+2/+1) lies 1.32 eV above the valence-band top and 0.39 eV below the conduction-band bottom. (+1/0) lies 1.50 eV above the valence-band top and 0.21 eV below the conduction-band bottom. No negative state was found to be stable in the gap.", "Counting from the valence-band top, the study from r²SCAN+rVV10's energies, in the same gap, has (+2/+1) at 1.19 eV; (+1/0) at 1.36 eV.", "At a charge of +2, it has 4 Te at 2.87 Å, 5 Cd at 3.24 to 3.33 Å and 1 Zn at 3.41 Å. At a charge of +1, with one unpaired electron and 35% of the atoms' spin on one Cd, it has 4 Te at 2.94 to 2.97 Å, 5 Cd at 3.10 to 3.26 Å and 1 Zn at 3.41 Å. At a charge of 0, it has 5 Cd at 2.94 to 3.16 Å, 4 Te at 3.05 to 3.14 Å and 1 Zn at 3.39 Å.", "No run was made at a negative charge, since the search stops where PBEsol shows no level of the defect's own for more electrons, so such a state isn't ruled out.", "The charge +1 is stable by only 0.09 eV, which is within this method's error, so it may not be stable at all."]}, "run_times": {"this_property": ["Our DFT code, r²SCAN single point, 2 runs (8 atoms): 5 s (32 k-points) and 12 s (147 k-points) on 4 vCPUs (Intel Xeon).", "Our DFT code, r²SCAN single point with band energies, 3 runs (8 atoms): from 6 s (32 k-points, bands at 3 k-points) to 19 s (32 k-points, bands at 39 k-points) on 4 vCPUs, summing to 40 s.", "Our DFT code, HSE06 single point (8 atoms, 75 k-points): 46 s on 16 vCPUs (Intel Xeon).", "Our DFT code, r²SCAN DFPT Γ-point phonons, permittivity and Born charges with their ground state (8 atoms, 5×5×5 k-mesh, 7×7×7 k-mesh for the density and further k-points of its own for the field's response): 4.1 min on 4 vCPUs (Intel Xeon 6975P-C).", "pydefect, finite-size charge corrections, 9 runs: 2 to 3 s each on 4 vCPUs, summing to 22 s.", "Its runs, timed or not, include those on the perfect crystal, and the semilocal search for the defect's structures."]}}